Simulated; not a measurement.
{"formula": "NpS3", "space_group": "P2_1/m", "property": "relaxed structure and formation energy", "method": {"name": "r²SCAN+rVV10", "program": "dft", "known_error": "On compounds of Pa to Cm in our tests, with or without rVV10, it missed over 50 measured formation enthalpies by 0.07 to 0.08 eV per atom and 147 volumes by 2.2% on average."}, "notes": ["A learned potential took the relaxation's first steps, and DFT finished it. No distortion of lower symmetry was looked for, except any that an order of spins or orbitals brings, so the crystal may be unstable against one.", "The hull is built from a list of measured and predicted phases of these elements, in the same method. Most of those were relaxed by a learned potential and then loosely by DFT, which in a few left the potential's cell as it was.", "In our tests the cohesive energies of Th to Cm missed by up to 1 eV per atom.", "A label such as S1 counts that element's sites, in the structure's order.", "The formation energy is relative to α-Np and orthorhombic S₈.", "A partly filled 5f shell has several states in r²SCAN, and a calculation can end in one that is up to 0.1 eV per atom above the lowest, with another gap and another ranking of the magnetic orders. An order of the 5f electrons can distort a crystal far more here than it really does: in our tests it strained a cubic one by 3.5%.", "The moments on neptunium are the spins alone, without the orbital moment, which opposes the spin and is usually as large or larger. The real moments on neptunium, and their order, may be quite different, or they may vanish.", "Neptunium has no stable isotope, so this crystal is radioactive.", "r²SCAN+rVV10 can give a metal moments that are too large, or that the real one lacks, and can choose the wrong order."], "caution": "Some of these results are doubtful; see the notes after them.", "structure": {"cell": {"a": 5.351, "b": 4.006, "c": 8.917, "beta": 97.39}, "sites": [["Np", "2e", 0.2172, 0.25, 0.3459], ["S", "2e", 0.0199, 0.25, 0.8313], ["S", "2e", 0.6368, 0.25, 0.8391], ["S", "2e", 0.7362, 0.25, 0.4392]], "relaxed_in": "r²SCAN+rVV10", "before_relaxation": {"source": "a calculated one from the Alexandria database", "space_group": "Cmcm", "cell": {"a": 5.402, "b": 19.118, "c": 3.939}, "sites": [["Np", "4c", 0, 0.1832, 0.25], ["S", "4c", 0, 0.7177, 0.25], ["S", "8g", 0.1906, 0.9019, 0.25]]}}, "values": {"formation_energy_eV_per_atom": -1.421, "energy_above_hull_meV_per_atom": 0, "cohesive_energy_eV_per_atom": 4.96, "band_gap_eV": 0.0, "states_at_fermi_level_per_eV_per_atom": 0.04, "unenhanced_sommerfeld_coefficient_mJ_per_K2_per_mol_of_atoms": 0.1, "density_g_per_cm3": 5.84, "volume_Å3_per_atom": 23.69, "magnetic_order": "ferromagnetic", "kind_of_order_is_decided_in_this_method": false, "net_moment_μB_per_formula_unit": 3.0, "formation_energy_with_spin_orbit_eV_per_atom": -1.406, "band_gap_with_spin_orbit_eV": 0.0, "states_at_fermi_level_with_spin_orbit_per_eV_per_atom": null, "dimensions_of_bonding": 2, "is_polar": false, "nearest_neighbours_Å": {"S–S": 2.06, "Np–S": 2.76}, "neighbours": {"Np": "8 S at 2.76 to 2.81 Å", "S1": "1 S at 2.06 Å and 2 Np at 2.76 Å", "S2": "1 S at 2.06 Å and 2 Np at 2.77 Å", "S3": "4 Np (2 at 2.76, 1 at 2.79 and 1 at 2.81 Å)"}, "lowest_mixture_of_other_formulas": [{"formula": "Np2S5", "space_group": "Pbcn", "share_of_atoms": 0.875, "formation_energy_eV_per_atom": -1.608, "structure_is_from": "the Materials Project"}, {"formula": "S", "share_of_atoms": 0.125}], "energy_above_that_mixture_meV_per_atom": -14}, "notes_on_the_results": {"notes": ["The values with spin–orbit coupling rest on a further run, with no atom moved and the spins started along c. All the others leave it out. With Pa to Cm we haven't tested the coupling's effect on the formation energy against measurement, and it can differ much between functionals and between programs. The states vary steeply with energy near the Fermi level, so their average can be far from the density at that level itself.", "The states at the Fermi level are averaged over about 0.1 eV. Its bands overlap so little that this average may be what gives it most of them, so they and the Sommerfeld coefficient are only rough.", "The crystal's relaxation began in space group Cmcm with 8 atoms in the primitive cell, and didn't keep that symmetry.", "Through its 8 S, Np shares faces with 2 Np, edges with 4 Np, and corners with 2 Np.", "The strongest bonds, judged by their lengths, form layers, and the shortest contact between those is S–S at 3.64 Å.", "Another structure of this formula, one from Alexandria in space group Cmcm, lies 8 meV per atom above the crystal.", "The magnetic order is undecided, since an order that lay near or below parallel spins in rougher runs has no final run on this structure.", "The gap depends on the magnetic order: on the k-points of the final runs in r²SCAN+rVV10, an order with opposed spins at +8.9 meV per Np has a gap of about 0.5 eV, where the given order has none.", "Any gap is under 0.05 eV, as the valence and conduction bands touch or nearly do. r²SCAN puts the filled 5f levels of neptunium too high and the empty ones too low, which can close a gap, and then makes its magnetic order unreliable.", "With spin–orbit coupling it has no gap, as the valence and conduction bands, of both spins together, touch.", "Its bands, in r²SCAN+rVV10, touch or overlap only slightly, and that functional can close a real gap."]}, "run_times": {"relaxation_and_ground_state": ["The learned potential PET-OMat, first guess at the structure, which DFT may not use (8 atoms): 9 s on 4 vCPUs (Intel Xeon).", "r²SCAN+rVV10 single point, 10 runs: from 13 s (8 atoms, 240 k-points, light settings) to 3.8 min (16 atoms, 120 k-points, spin-polarised, light settings) on 4 vCPUs, summing to 17 min.", "r²SCAN+rVV10 single point, 4 runs (16 atoms, spin-polarised, light settings): from 33 s (144 k-points) to 66 s (120 k-points) on 16 vCPUs (AMD EPYC), summing to 3.2 min.", "r²SCAN+rVV10 single point (16 atoms, 120 k-points, spin-polarised, light settings): 13 s on one H100 GPU.", "r²SCAN+rVV10 relaxation, 4 runs (spin-polarised): from 2.0 min (16 atoms, 60 k-points, 2 steps) to 23 min (16 atoms, 48 k-points, 21 steps) on 4 vCPUs, summing to 31 min.", "r²SCAN+rVV10 relaxation, 3 runs (spin-polarised): from 71 s (8 atoms, 432 k-points, 4 steps) to 4.0 min (16 atoms, 120 k-points, 4 steps) on 16 vCPUs, summing to 6.8 min.", "r²SCAN+rVV10 relaxation (16 atoms, 240 k-points, spin-polarised, 7 steps): 69 s on one H100 GPU.", "r²SCAN+rVV10 single point with band energies, 2 runs (8 atoms, 432 k-points, spin-polarised): 46 s (bands at 333 k-points) and 65 s (bands at 27 k-points) on 16 vCPUs (AMD EPYC).", "r²SCAN+rVV10 single point with band energies (8 atoms, 432 k-points, bands at 29 k-points, spin-polarised): 13 s on one H100 GPU.", "r²SCAN+rVV10 single point with band energies (8 atoms, 432 k-points, bands at 11 k-points, spin-polarised): 3.1 min on 4 vCPUs (Intel Xeon 6975P-C).", "r²SCAN+rVV10 single point with density of states (8 atoms, 108 k-points, 864-point k-mesh for the density of states, spin-polarised): 1.8 min on 4 vCPUs (Intel Xeon 6975P-C).", "r²SCAN+rVV10+SOC single point with density of states (8 atoms, 108 k-points, 864-point k-mesh for the density of states): 18 s on one H100 GPU.", "r²SCAN+rVV10+SOC single point with band energies (8 atoms, 108 k-points, bands at 22 k-points): 13 s on one H100 GPU.", "Together these used 6.7 vCPU-hours and 2.1 min of an H100."]}}